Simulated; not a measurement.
{"formula": "WSe2", "space_group": "P-6m2", "property": "piezoelectric response", "method": {"name": "r²SCAN+rVV10, from the Berry phases and stresses of strained cells, the Born charges and the vibrations at Γ, at 0 K, with the response to a field in r²SCAN", "program": "dft", "known_error": "In our tests of r²SCAN on three crystals like wurtzite, d₃₃ was 2 to 20% from the measured one, and a soft crystal's coefficients, or those whose electrons' and atoms' parts largely cancel, can be much further off."}, "notes": ["The coefficients are the independent ones of one domain, in Voigt's notation, with x along a and y in the plane of a and b. e is for a held strain, and d for a free crystal. Both change sign in the inverted crystal.", "The values leave out spin–orbit coupling.", "The remaining notes are on the crystal's structure and ground state.", "The gap in r²SCAN+rVV10 is typically 20 to 30% too narrow, by our tests."], "caution": "Some of these results are doubtful; see the notes after them.", "values": {"largest_longitudinal_e_C_per_m2": null, "largest_longitudinal_d_pC_per_N": null, "largest_shear_d_pC_per_N": null, "size_of_hydrostatic_d_pC_per_N": null, "largest_longitudinal_g_mV_m_per_N": null, "largest_thickness_coupling_k2_percent": null, "largest_shear_thickness_coupling_k2_percent": null, "largest_clamped_film_e31f_C_per_m2": null, "largest_harvesting_figure_GPa": null, "e_C_per_m2": null, "d_pC_per_N": null}, "structure": {"cell": {"a": 3.299, "c": 20.329}, "sites": [["W", "1a", 0, 0, 0], ["W", "2h", "1/3", "2/3", 0.3234], ["Se", "2g", 0, 0, 0.2415], ["Se", "2g", 0, 0, 0.4053], ["Se", "2h", "1/3", "2/3", 0.0819]], "relaxed_in": "r²SCAN+rVV10", "starting_structure": "a calculated one from the Alexandria database"}, "ground_state": {"method": "r²SCAN+rVV10", "program": "dft", "energy_above_hull_meV_per_atom": 9, "magnetic_order": "none"}, "notes_on_the_results": {"notes": ["No reliable coefficients were found. With the atoms free, the lowest eigenvalue of the elastic constants, which counts a shear's constant twice, is −250.5 GPa, and still −12.4 GPa with the vibrations and strains stiffened by their likely error, so in this method the structure is mechanically unstable. The lowest eigenvalue belongs to the strain ε₄, with x along a and y in the plane of a and b. What the strained cells gave in r²SCAN+rVV10 follows. Those numbers are for a cell that is held in this shape, and don't count as results. Elastic constants, with the atoms free and no field: C₁₁ = 197, C₁₂ = 40.4, C₁₃ = 8.5, C₃₃ = 42.9 and C₄₄ = −125 GPa. Piezoelectric stress coefficient, with x along a and y in the plane of a and b: e₂₂ = 0.11 C/m².", "The lowest vibration at Γ, at 4 cm⁻¹, is too near zero to tell whether the crystal would distort.", "The remaining notes are on the crystal's structure and ground state.", "The crystal lies 9 meV per atom above another structure of this formula, a measured one (COD 9012193) in space group P6_3/mmc."]}, "run_times": {"this_property": ["r²SCAN+rVV10 finite-difference Γ-point phonons with their ground state (9 atoms, 128 k-points): 44 s on 16 vCPUs (AMD EPYC).", "r²SCAN DFPT permittivity and Born charges with their ground state (9 atoms, 128 k-points, 242-point k-mesh for the density and further k-points of its own for the field's response): 48 s on 16 vCPUs (AMD EPYC).", "r²SCAN+rVV10 single point with Berry-phase polarisation, 5 runs (9 atoms, 200 k-points): 19 to 35 s each on 4 vCPUs (AMD EPYC), summing to 2.3 min.", "Together these used 34 vCPU-minutes."]}}